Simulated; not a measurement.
{"formula": "ZrNi2Ge3", "space_group": "I4/mmm", "property": "electric field gradients and quadrupole couplings", "method": {"name": "r²SCAN", "program": "our DFT code", "known_error": "In our tests on 74 crystals, 83 quadrupole couplings of various elements lay typically 10% from the measured ones, and within 25% four times in five, though small ones can be far off."}, "notes": ["The gradients are for atoms at rest. Vzz is the tensor's principal value of largest size. A coupling is the size of eQVzz/h, for the isotope's tabulated quadrupole moment Q (Stone, IAEA, INDC(NDS)-0833, 2021). A site's number counts its element's sites in the structure's order."], "caution": "Some of these results are doubtful; see the notes after them.", "structure": {"cell": {"a": 3.917, "c": 23.904}, "sites": [["Zr", "4e", 0, 0, 0.1538], ["Ni", "4d", 0, 0.5, 0.25], ["Ni", "4e", 0, 0, 0.3993], ["Ge", "4e", 0, 0, 0.3044], ["Ge", "8g", 0, 0.5, 0.0519]], "relaxed_in": "r²SCAN", "starting_structure": "a calculated one, made by putting other elements into a structure from the Materials Project or the Crystallography Open Database and relaxing it with the learned potential PET-OMat"}, "values": {"sites": {"Zr": {"Vzz_1e21_V_per_m2": 0.83, "asymmetry": 0.0, "isotope": "91Zr", "quadrupole_coupling_size_MHz": 3.55, "highest_NQR_line_MHz": 1.06}, "Ni1": {"Vzz_1e21_V_per_m2": 0.29, "asymmetry": 0.0, "isotope": "61Ni", "quadrupole_coupling_size_MHz": 1.13, "highest_NQR_line_MHz": 0.563}, "Ni2": {"Vzz_1e21_V_per_m2": -2.84, "asymmetry": 0.0, "isotope": "61Ni", "quadrupole_coupling_size_MHz": 11.1, "highest_NQR_line_MHz": 5.57}, "Ge1": {"Vzz_1e21_V_per_m2": -2.02, "asymmetry": 0.0, "Vzz_axis": "along c (towards a neighbouring Ni)", "isotope": "73Ge", "quadrupole_coupling_size_MHz": 9.58, "highest_NQR_line_MHz": 1.6}, "Ge2": {"Vzz_1e21_V_per_m2": 10.6, "asymmetry": 0.09, "Vzz_axis": "at right angles to c", "isotope": "73Ge", "quadrupole_coupling_size_MHz": 50.3, "highest_NQR_line_MHz": 8.38}}}, "ground_state": {"method": "r²SCAN", "program": "our DFT code", "energy_above_hull_meV_per_atom": 36, "magnetic_order": "none"}, "notes_on_the_results": {"notes": ["By Löwdin's projections, Ge1's p orbital along the axis of Vzz holds 1.11 electrons, and the two across it 1.11 each on average; Ge2's p orbital along the axis of Vzz holds 0.86 electrons, and the two across it 0.99 each on average. These counts move charge from anions to cations, so they compare only between sites with like neighbours, and to about 0.03 electron. In our tests an imbalance of under 0.2 electron followed the gradient poorly.", "The gradient at Ni1 and Ni2 is less sure than the known error says. In our repeats of gradients over 0.3 × 10²¹ V/m² that passed our other checks, our DFT code's and VASP's sizes differed by over a quarter at 17 of 48 sites of Ni and 12 of 44 of Ir, against 4% of all others.", "At Zr, Ni1 and Ni2, a coarser mesh of k-points may change the gradient by up to a quarter, or by 0.04 × 10²¹ V/m² where it is small."]}, "run_times": {"this_property": ["Our DFT code, r²SCAN single point with electric field gradients (12 atoms, 1,024 k-points): 16 s on 16 vCPUs (AMD EPYC).", "Our DFT code, r²SCAN single point with electric field gradients (12 atoms, 675 k-points): 43 s on 4 vCPUs (Intel Xeon).", "Our DFT code, r²SCAN single point (12 atoms, 675 k-points): 56 s on 4 vCPUs (Intel Xeon).", "Together these used 11 vCPU-minutes."]}}